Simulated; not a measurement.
{"formula": "La4Sb3", "space_group": "I-43d", "property": "surface energy and work function", "of": {"face": "(1 1 0)", "terminations": ["Sb, with La at 0.74 Å beneath it as cut", "La, with Sb at 0.11 Å beneath it as cut"]}, "method": {"name": "r²SCAN+rVV10 on a slab", "program": "dft", "known_error": "In our r²SCAN tests, work functions were 0.2 eV too low on average and up to 0.7 (37 faces of 16 crystals), and five elements' mean surface energies within 21% of measurement; compounds' are untested."}, "notes": ["The surface stress is rough: in our test on one face of a metal, it went from 0.8 to 1.9 N/m with the mesh and the thickness.", "The cut breaks 18.1 La–Sb (3.22 to 3.48 Å) and 6.0 La–La (3.73 Å) bonds per nm², for the two new faces together.", "The slab's two sides differ, so its energy and stress are their means, and any pair of numbers is in the order of the terminations.", "The slab is bare and stoichiometric. A learned potential (PET-OMat) chose its cut and starting positions, from which r²SCAN+rVV10 relaxed it, with its middle held. A reconstruction may have been missed, and no other thickness was tried.", "The values leave out spin–orbit coupling."], "values": {"mean_surface_energy_J_per_m2": 1.07, "work_function_eV": [3.56, 3.0], "mean_tensile_surface_stress_averaged_over_directions_N_per_m": 0.3, "outer_atoms_move_out_from_slab_middle_A": [{"Sb": -0.19}, {"La": -0.14}]}, "structure": {"cell": {"a": 9.675}, "sites": [["La", "16c", 0.0708, 0.0708, 0.0708], ["Sb", "12a", 0.375, 0, 0.25]], "relaxed_in": "r²SCAN+rVV10", "starting_structure": "a measured one from the Crystallography Open Database", "slab": {"atoms": 28, "thickness_A": 13.7, "surface_cell": {"a": 8.38, "b": 8.38, "gamma": 109.5}}}, "ground_state": {"method": "r²SCAN+rVV10", "program": "dft", "energy_above_hull_meV_per_atom": 0, "magnetic_order": "none"}, "notes_on_the_results": {"notes": ["Another cut of this face gives 1.07 J/m², as the mean of its two sides."]}, "run_times": {"this_property": ["The learned potential PET-OMat, first guess at the structure, which DFT may not use (14 atoms): 6 s on 4 vCPUs (AMD EPYC).", "The learned potential PET-OMat, screening and relaxations of candidate slabs, 3 runs (at most 112 atoms): from 54 s (1 face) to 4.0 min (8 faces) on 16 vCPUs, summing to 6.2 min.", "r²SCAN+rVV10 relaxation in a fixed cell, 6 runs (cell with vacuum): from 1.9 min (28 atoms, 25 k-points, 5 steps) to 11 min (56 atoms, 15 k-points, 5 steps) on 16 vCPUs (AMD EPYC), summing to 28 min.", "r²SCAN+rVV10 relaxation in a fixed cell (84 atoms, 10 k-points, cell with vacuum, 5 steps): 9.9 min on 32 vCPUs (AMD EPYC).", "r²SCAN+rVV10 single point, 12 runs: from 87 s (14 atoms, 476 k-points) to 11 min (84 atoms, 14 k-points, cell with vacuum) on 16 vCPUs (AMD EPYC), summing to 46 min.", "Together these used 27 vCPU-hours.", "These runs were for 7 cuts of its faces together."]}}